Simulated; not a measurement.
{"material": "amorphous SiO₂/largely crystalline HfO₂ with an oxide layer of Po", "family": "dipole layers between amorphous silica and largely crystalline hafnia", "design": {"dopant": "Po", "codopant": null, "share": 50}, "added_cations_1e14_per_cm2": {"Po": 7.26}, "method": "Learned potentials made this structure. NEP89 quenched the two films, and PET-MAD relaxed them, and then, with every mass set to 25 u, melted the middle of the stack at 5000 K, held it at 3200 K for 4.5 ps, cooled it to 1400 K in 9 ps and then to 100 K, and relaxed it. r²SCAN at 500 eV (PAW, Γ point, dipole correction) then relaxed it for up to 12 steps, towards 0.12 eV/Å. Atoms tagged 0 stayed where the potentials put them, and those tagged 2 moved as one body. The undoped stacks' and crystalline oxides' values were calculated beforehand in the DFT code, with the same PAW files. A threshold shift is the vacuum step of a blank, which is the same stack with a layer of HfO₂, less this stack's.", "check_against_measurements": "This method missed its check: for six elements, differences between mean shifts were 0.32 V off, where 0.25 was allowed and predicting no change gives 0.44. That supports a large change's direction, and not its size. The other quantities are unchecked. No measured shift was compared for Po.", "limits": "There is no silicon channel, gate metal or fixed charge, and the layer was put at the interface by hand. The potentials have no explicit long-range electrostatics. PET-MAD's energies favour large dipoles more than r²SCAN's do, so it probably exaggerates differences between layers. The slab's free faces can set its gap. The melt's height is fixed by an assumed volume for each oxide, which the added thickness mostly repeats.", "note": "This is one small glass. Its step scatters from glass to glass by 0.6 to 1.2 V, depending on the layer, so only the mean of many is a prediction. A state's shares are as the DFT code divides it among the atoms, and another division would give other shares.", "zero_of_the_shifts": "The blank only adds HfO₂ to HfO₂, which should shift nothing, yet its vacuum step lies 0.26 ± 0.05 V from that of the stack with no layer, for an unknown cause. So the zero of these shifts is unsure by about that much, and those from the blank were mostly more negative than the measured ones.", "threshold_shift_of_all_cells_V": {"mean": -0.785, "standard_error": 0.059, "cells": 126, "mean_from_the_stack_with_no_layer": -0.517}, "r2SCAN": {"vacuum_step_hafnia_less_silica_eV": -0.27, "slab_gap_eV": 2.564, "highest_filled_state_shares": {"Si": 0.0, "O": 0.95, "Hf": 0.05, "Po": 0.0}, "lowest_empty_state_shares": {"Si": 0.02, "O": 0.46, "Hf": 0.0, "Po": 0.52}, "threshold_shift_V": -0.581, "largest_force_left_eV_per_angstrom": 0.068, "dopants": {"Po": {"effective_coordination_number": 3.68, "oxygen_bond_angstrom": 2.086, "share_of_its_oxygens_on_Si": 0.37, "share_of_its_oxygens_on_Hf": 0.52}}, "Si_O_Si_bridges": 40, "oxygens_on_one_Si": 16, "O_O_bonds": 0}, "structure_from_the_learned_potentials": {"cell_angstrom": [10.5, 10.5, 30.0], "elements": "Si O Si O O O O O O Si O O O O Si Si O Si O Si O O O O Si O Si Si O O Si O O Si Si Si O O O Si O Si O O O Si Si Si Si O O O O O O O O O O O Si Si O O Si O O Si O O O O O O O Hf Hf O O Hf O O O Hf O O Hf O Hf O O Hf O Hf O O Hf Hf O O Hf O O Hf O O O O Hf Hf Hf O O O O O Hf O Hf O O O O O O O O Hf Hf O O O Hf Hf Hf O O O O O O Hf Hf O Po O O Po Po Po O O O O O O O O Po O O O Po O Po Po O O", "tags": "000101000011010100011110011110011111011001010010000110010001110111100011112121111121212121212111112212112121222211122122222112111221221212221222111111111111111111111111", "positions_angstrom": [[9.522, 5.212, 6.611], [1.116, 10.161, 7.822], [8.882, 2.516, 6.604], [8.231, 1.879, 15.965], [2.77, 6.05, 5.778], [3.045, 3.601, 17.593], [8.828, 3.955, 5.827], [6.67, 3.954, 9.177], [2.35, 8.626, 5.896], [1.227, 9.735, 6.232], [1.992, 2.352, 12.76], [2.861, 6.667, 14.635], [7.623, 1.512, 6.337], [4.252, 8.455, 10.125], [9.323, 7.994, 6.551], [3.185, 4.539, 9.386], [2.025, 3.406, 5.516], [4.542, 7.228, 9.062], [2.175, 1.933, 7.567], [2.837, 9.301, 10.394], [8.673, 0.923, 13.463], [0.157, 1.146, 9.439], [0.385, 9.255, 14.704], [5.944, 7.46, 8.243], [6.15, 8.318, 6.863], [5.357, 2.626, 16.958], [2.545, 3.629, 13.629], [0.092, 8.014, 9.518], [2.803, 0.306, 9.702], [8.635, 5.38, 7.979], [1.447, 2.0, 6.11], [8.43, 0.704, 10.903], [5.518, 6.407, 12.532], [3.05, 7.055, 16.21], [0.186, 5.067, 10.642], [7.965, 10.481, 12.317], [1.71, 0.561, 5.389], [4.112, 3.224, 9.659], [1.281, 4.271, 14.461], [3.375, 7.465, 6.347], [9.518, 6.581, 5.768], [8.633, 6.359, 15.568], [7.717, 8.217, 6.443], [4.175, 5.814, 9.774], [3.365, 7.484, 7.972], [2.111, 4.739, 6.492], [10.37, 4.627, 13.785], [8.258, 4.146, 8.954], [6.875, 0.624, 7.503], [3.033, 4.495, 7.788], [9.944, 7.774, 8.057], [3.61, 3.083, 14.728], [8.47, 8.962, 12.518], [5.924, 9.937, 6.955], [8.842, 2.826, 8.202], [9.738, 9.252, 10.058], [4.935, 7.755, 5.892], [0.576, 4.932, 6.991], [10.242, 9.147, 5.862], [1.652, 8.374, 9.79], [9.244, 0.22, 9.59], [5.671, 2.714, 9.591], [5.98, 1.523, 8.496], [10.393, 6.634, 10.33], [8.329, 2.245, 14.364], [9.348, 4.271, 10.162], [0.212, 4.929, 12.233], [1.67, 0.915, 8.719], [10.326, 1.927, 6.232], [8.086, 10.448, 8.348], [1.675, 4.626, 10.031], [9.744, 5.989, 14.411], [3.294, 5.76, 19.095], [7.509, 4.821, 12.235], [1.516, 4.642, 24.607], [10.424, 1.811, 16.958], [8.521, 6.087, 23.077], [1.767, 6.332, 16.884], [0.035, 9.055, 19.391], [10.163, 7.43, 20.426], [8.474, 3.421, 19.886], [1.429, 1.096, 20.97], [6.764, 2.251, 22.601], [6.814, 2.162, 20.372], [1.509, 2.198, 24.544], [5.145, 0.646, 15.259], [3.265, 3.494, 24.183], [1.519, 6.733, 20.893], [6.766, 3.501, 24.187], [1.058, 3.921, 20.046], [5.019, 9.892, 24.603], [1.537, 4.88, 18.345], [10.263, 7.494, 22.586], [3.425, 7.342, 20.406], [8.548, 0.96, 20.953], [0.228, 1.642, 15.009], [8.743, 4.912, 18.485], [6.543, 0.954, 16.791], [6.769, 10.221, 22.79], [8.522, 9.899, 24.601], [4.898, 8.769, 17.462], [3.269, 4.965, 22.791], [8.235, 5.149, 16.536], [6.777, 7.137, 20.342], [10.266, 10.22, 22.78], [4.641, 8.649, 13.81], [3.264, 2.244, 22.595], [6.782, 2.634, 13.996], [5.019, 0.835, 23.081], [10.269, 8.748, 24.169], [1.517, 0.832, 23.068], [10.258, 2.248, 22.59], [10.268, 6.128, 18.844], [4.57, 6.777, 16.726], [8.562, 6.21, 20.974], [8.517, 2.206, 24.553], [5.019, 6.083, 23.08], [2.993, 9.308, 19.965], [3.27, 8.746, 24.173], [6.779, 7.499, 22.595], [3.272, 7.492, 22.591], [3.271, 10.217, 22.783], [5.013, 4.644, 24.611], [7.0, 5.84, 18.858], [5.033, 6.32, 21.061], [1.518, 7.451, 24.539], [5.109, 0.906, 20.883], [10.39, 2.488, 20.542], [8.916, 10.262, 19.217], [8.529, 7.455, 24.552], [6.768, 4.972, 22.798], [6.612, 9.467, 16.882], [8.517, 0.839, 23.075], [1.518, 6.078, 23.073], [3.527, 1.76, 16.266], [5.012, 2.201, 24.557], [9.515, 10.324, 17.154], [5.024, 7.452, 24.55], [8.518, 4.649, 24.608], [10.268, 4.966, 22.787], [5.46, 3.424, 19.659], [6.774, 8.749, 24.179], [10.264, 3.495, 24.179], [1.52, 9.892, 24.594], [7.562, 6.972, 12.64], [6.021, 2.417, 11.151], [7.345, 6.838, 14.639], [3.583, 7.099, 12.827], [5.809, 3.849, 12.688], [4.905, 4.506, 18.011], [9.17, 7.596, 16.452], [7.212, 1.034, 18.715], [2.737, 9.469, 11.99], [5.209, 8.104, 19.297], [8.104, 8.617, 20.053], [4.416, 0.294, 17.772], [10.396, 3.766, 17.539], [2.981, 8.644, 16.59], [1.004, 0.546, 13.563], [1.806, 1.302, 17.216], [10.15, 1.391, 18.944], [6.376, 10.442, 12.43], [3.28, 0.77, 19.772], [9.26, 3.486, 13.971], [0.338, 8.782, 16.631], [4.515, 0.121, 13.356], [2.701, 0.409, 14.69], [3.305, 4.757, 12.69]]}, "structure_after_r2SCAN": {"cell_angstrom": [10.5, 10.5, 30.0], "elements": "Si O Si O O O O O O Si O O O O Si Si O Si O Si O O O O Si O Si Si O O Si O O Si Si Si O O O Si O Si O O O Si Si Si Si O O O O O O O O O O O Si Si O O Si O O Si O O O O O O O Hf Hf O O Hf O O O Hf O O Hf O Hf O O Hf O Hf O O Hf Hf O O Hf O O Hf O O O O Hf Hf Hf O O O O O Hf O Hf O O O O O O O O Hf Hf O O O Hf Hf Hf O O O O O O Hf Hf O Po O O Po Po Po O O O O O O O O Po O O O Po O Po Po O O", "tags": "000101000011010100011110011110011111011001010010000110010001110111100011112121111121212121212111112212112121222211122122222112111221221212221222111111111111111111111111", "positions_angstrom": [[9.522, 5.212, 6.611], [1.116, 10.161, 7.822], [8.882, 2.516, 6.604], [8.426, 1.792, 15.952], [2.77, 6.05, 5.778], [3.311, 3.514, 17.573], [8.828, 3.955, 5.827], [6.67, 3.954, 9.177], [2.35, 8.626, 5.896], [1.227, 9.735, 6.232], [2.18, 2.262, 12.722], [3.228, 6.513, 14.672], [7.623, 1.512, 6.337], [4.261, 8.445, 10.132], [9.323, 7.994, 6.551], [3.202, 4.533, 9.383], [2.025, 3.406, 5.516], [4.542, 7.228, 9.062], [2.175, 1.933, 7.567], [2.846, 9.292, 10.412], [8.837, 0.818, 13.449], [0.162, 1.163, 9.423], [0.638, 9.158, 14.691], [5.944, 7.46, 8.243], [6.15, 8.318, 6.863], [5.623, 2.569, 16.924], [2.72, 3.561, 13.554], [0.103, 8.012, 9.516], [2.799, 0.291, 9.7], [8.635, 5.38, 7.979], [1.447, 2.0, 6.11], [8.463, 0.701, 10.896], [5.704, 6.46, 12.497], [3.327, 6.956, 16.244], [0.205, 5.063, 10.618], [8.039, 10.444, 12.304], [1.71, 0.561, 5.389], [4.117, 3.211, 9.64], [1.454, 4.227, 14.372], [3.375, 7.465, 6.347], [9.518, 6.581, 5.768], [8.819, 6.251, 15.644], [7.717, 8.217, 6.443], [4.194, 5.809, 9.77], [3.365, 7.484, 7.972], [2.111, 4.739, 6.492], [10.513, 4.562, 13.756], [8.258, 4.146, 8.954], [6.875, 0.624, 7.503], [3.033, 4.495, 7.788], [9.944, 7.774, 8.057], [3.795, 3.033, 14.666], [8.458, 8.888, 12.459], [5.924, 9.937, 6.955], [8.842, 2.826, 8.202], [9.767, 9.264, 10.046], [4.935, 7.755, 5.892], [0.576, 4.932, 6.991], [10.242, 9.147, 5.862], [1.665, 8.357, 9.803], [9.257, 0.225, 9.576], [5.674, 2.713, 9.595], [5.98, 1.523, 8.496], [10.388, 6.63, 10.323], [8.52, 2.147, 14.356], [9.371, 4.264, 10.144], [0.271, 4.919, 12.204], [1.67, 0.915, 8.719], [10.326, 1.927, 6.232], [8.086, 10.448, 8.348], [1.692, 4.631, 10.014], [9.876, 5.907, 14.415], [3.616, 5.6, 19.119], [7.63, 4.761, 12.212], [1.842, 4.458, 24.576], [10.659, 1.707, 16.971], [8.848, 5.903, 23.046], [2.05, 6.231, 16.919], [0.323, 8.897, 19.271], [10.474, 7.313, 20.398], [8.781, 3.257, 19.911], [1.751, 0.918, 20.923], [7.091, 2.067, 22.57], [7.114, 2.002, 20.375], [1.836, 2.014, 24.513], [5.334, 0.612, 15.226], [3.591, 3.31, 24.152], [1.837, 6.606, 20.831], [7.092, 3.317, 24.156], [1.383, 3.76, 20.063], [5.346, 9.708, 24.572], [1.818, 4.757, 18.379], [10.589, 7.31, 22.555], [3.749, 7.208, 20.41], [8.856, 0.789, 20.92], [0.381, 1.592, 14.991], [9.027, 4.797, 18.588], [6.751, 0.865, 16.792], [7.096, 10.037, 22.759], [8.848, 9.715, 24.57], [5.102, 8.712, 17.529], [3.596, 4.781, 22.76], [8.51, 5.028, 16.619], [7.087, 7.004, 20.352], [10.592, 10.036, 22.749], [4.769, 8.63, 13.795], [3.59, 2.06, 22.564], [6.973, 2.547, 13.966], [5.346, 0.652, 23.05], [10.595, 8.564, 24.138], [1.843, 0.648, 23.038], [10.584, 2.064, 22.559], [10.572, 6.016, 18.825], [4.828, 6.698, 16.819], [8.892, 6.024, 20.888], [8.844, 2.022, 24.522], [5.346, 5.899, 23.049], [3.332, 9.17, 19.847], [3.597, 8.562, 24.142], [7.106, 7.315, 22.564], [3.599, 7.308, 22.56], [3.597, 10.033, 22.752], [5.34, 4.46, 24.58], [7.222, 5.652, 18.874], [5.35, 6.156, 21.028], [1.845, 7.267, 24.508], [5.428, 0.717, 20.852], [10.701, 2.324, 20.534], [9.192, 10.12, 19.188], [8.855, 7.271, 24.521], [7.094, 4.788, 22.767], [6.775, 9.365, 16.836], [8.843, 0.656, 23.044], [1.844, 5.894, 23.042], [3.754, 1.76, 16.267], [5.338, 2.017, 24.526], [9.765, 10.206, 17.108], [5.35, 7.268, 24.519], [8.845, 4.465, 24.577], [10.594, 4.782, 22.756], [5.754, 3.249, 19.643], [7.1, 8.565, 24.148], [10.591, 3.311, 24.148], [1.846, 9.708, 24.563], [7.747, 6.866, 12.764], [6.021, 2.421, 11.156], [7.48, 6.681, 14.754], [3.771, 7.062, 12.855], [5.976, 3.781, 12.732], [5.204, 4.433, 18.072], [9.403, 7.512, 16.46], [7.499, 0.898, 18.685], [2.78, 9.446, 12.006], [5.561, 7.992, 19.32], [8.447, 8.474, 20.09], [4.657, 0.256, 17.774], [10.659, 3.645, 17.594], [3.214, 8.552, 16.568], [1.172, 0.455, 13.596], [2.036, 1.225, 17.176], [10.444, 1.225, 18.937], [6.458, 10.499, 12.437], [3.593, 0.648, 19.803], [9.42, 3.406, 13.93], [0.576, 8.671, 16.631], [4.625, 0.099, 13.379], [2.869, 0.373, 14.706], [3.481, 4.69, 12.618]]}, "run_times": ["melt and quench of 2 cells with the learned potential PET-MAD, 64 runs (168 atoms): 2,073 to 5,626 s each on 4 vCPUs (AMD EPYC, Intel Xeon).", "r²SCAN relaxation, 128 runs (168 atoms): 518 to 2,267 s each on 16 vCPUs (AMD EPYC, Intel Xeon).", "HSE06 single point, 4 runs (168 atoms): 678 to 897 s each on 16 vCPUs (AMD EPYC)."]}